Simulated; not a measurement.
{"defect": "a vacancy of C", "passivant": "2 H", "place": "3.8 Å into the 4H-SiC from interface 1, the Si face, (0001), of 4H-SiC under SiO₂", "stack": "SiO₂ on the polar faces of 4H-SiC", "series": ["H at one C vacancy (at C125, a vacancy of C) in a stack of SiO₂ on the polar faces of 4H-SiC, by the number of passivating atoms"], "model": "The clean cell has 282 atoms and is 11.1 × 11.1 Å in the plane. It repeats 15 Å of 4H-SiC and 11 Å of amorphous SiO₂, with no vacuum. In the plane the 4H-SiC has r²SCAN's lattice constant (a = 3.078 Å). The film is one small, fully bonded network of about 2.2 g/cm³, which stands in for the glass. Interface 1 has 11 Si–O bonds to the film, with one C adatom on three Si. Interface 2 has eight C–Si and three C–O bonds to the film. The cell is one of 48 networks that were annealed by switching bonds under a model of springs, with eight H atoms on chosen sorts of site. The learned potential PET-MAD relaxed the lowest, and r²SCAN chose among eight for a low energy, a clean gap, a small field in the channel and a usual density. The cell was aged until 47 anneals and pushes with PET-MAD proposed nothing that r²SCAN put 0.01 eV lower. r²SCAN then relaxed its atoms and its period. A real interface has many local structures, and this is only one.", "method": "Plane-wave PAW DFT in our DFT code, with waves that fade out about a cutoff of 510 eV and end at 561, the one k-point (¼, ¼, ¼) and 0.01 eV of Gaussian smearing. The meta-GGA r²SCAN and the screened hybrid HSE06 each relaxed all the atoms, at a fixed lattice. The learned potential PET-MAD, which knows no charge, relaxed 78 starts of the bare defect and 60 with the passivant, and proposed their forms. Rough neutral single points, and then the relaxed states' orbitals, suggested which charges could be stable with the Fermi level between about -0.2 and 3.4 eV on HSE06's scale below. No charge past ±4 was tried, nor past ±2 in a cell that differs from the clean one only by an O atom or an added H. r²SCAN relaxed the likeliest forms, and any that were built by rule, with the charge +4, +3, +2, +1, 0, −1, −2, −3 or −4 when bare and +4, +3, +2, +1, 0, −1 or −2 with the passivant. In each charge that the bare defect or the passivated one held, it also relaxed any new form among the lowest two that another learned potential found from those forms and 32 or more distortions. For the bare and the passivated defect that search had two rounds, whose starts and forms are counted together, repeats included. The second had more and other distortions, and handed up to twice as many forms to r²SCAN. HSE06 relaxed the lowest of them, and further starts. Each charge's lowest state was then solved again with a free spin and a search for lower electronic states. A charge counts only if it stays at the defect, and its periodic images are removed by this study's own solution of Komsa and Pasquarello's model for layered dielectrics. The single points are only of the charges that HSE06 holds. So small a cell can't show a shallow level. A layer's band edges are calculated apart, in the same functional on a k-mesh, and lined up by the potential at its inner atoms. They are the bulk material's, and lack a thin layer's confinement, though a monolayer's are those of the lone sheet. A crystal's have r²SCAN's shift from spin–orbit coupling, which nothing else has, and a glass's lie in the tails of its bands. No energy has vibrations or temperature.", "known_errors": "Against 10 measured activation energies of H₂'s reaction with dangling bonds and of the H's loss, with zero-point terms, HSE06 was 0.35 eV off on average (16% of their size). That missed our marks, but beat predicting no change between like cases. The others' mean misses were: HISS 0.36 eV (17%), r²SCAN 0.39 eV (18%). At the Si and Ge of a channel, its barriers counted from H₂ in the gas were on average 0.33 eV too low (21%), and its energies to free an H atom 0.48 eV too high (18%). Some of the measured barriers count from H₂ dissolved in the oxide, which could move that first error by 0.1 eV (6%) either way. Those are all in Si, SiGe, SiC or SiO₂, and no other material's, passivant's or step's energy was checked. r²SCAN's anharmonic X–H stretches were on average 2.6% from 12 measured ones, some of them on free surfaces. That failed our check, as it did no better between like cases than predicting no change. Against 10 measured levels of dangling bonds at Si and SiC under SiO₂, HSE06 was 0.58 eV off on average (28% of the gap). That failed our check, as it did no better between like cases than predicting no change. On Si its +1/0 levels were on average 0.31 eV too low (28%), and its 0/−1 levels 0.13 eV too high (12%). On SiC those of a C adatom over a second-layer C, which may not be the measured centre, were 2.01 eV too high (62%). On the hollow site, which was tried afterwards, its +1/0 level was 0.43 eV too low (13%), and its 0/−1 level 0.92 eV too high (28%). Against 46 measured levels of main-group defects in bulk crystals, placed in the middle of such stacks' channels, HSE06 gave a value for 43, and was 0.13 eV off on average (7% of the gap). That missed our marks, but beat predicting no change between like cases. Against 24 measured levels of transition metals placed likewise, HSE06 was 0.18 eV off on average (13% of the gap). That passed our check. Against 9 measured levels in insulators, which are less surely assigned, HSE06 gave a value for 7, and was 0.54 eV off on average (8% of the insulator's calculated gap), mostly too low. That missed our marks, but beat predicting no change between like cases. Against 36 measured valence offsets at insulators, HSE06 was 0.73 eV off on average (36% of their size), mostly too low. That missed our marks, but beat predicting no change between like cases. HSE06's isotropic hyperfine couplings were a median of 22% from 9 measured ones. That missed our marks, but beat predicting no change between like cases. This stack's HSE06 barrier for holes from 4H-SiC into amorphous SiO₂, at its (0001) face, is 0.64 eV (23%) under the median of 4 laboratories' measurements, which span 1.1 eV. This stack's HSE06 barrier for electrons from the valence edge of 4H-SiC into amorphous SiO₂, at its (0001) face, is 0.72 eV (12%) under one laboratory's measurement. A 4×4 k-mesh moved r²SCAN's formation energies of seven defects by up to 0.03 eV (about 1%) in a stack on Si that is 12 Å wide, and a Si vacancy's by 0.18 eV (about 5%) in one of 11 Å. The search for forms had one round unless the method says two, and it can miss a lower one, above all in a glass. After one round, a harder search put some charge over 0.1 eV lower in r²SCAN in 18 of 70 random defects, by 0.55 eV on average (19% of those formation energies) and up to 1.3. After two, a third round did so in 8 of 50 others, by 0.47 eV on average (23% of those formation energies) and up to 1.0. A state with fewer than two unpaired electrons had our DFT code's light search for lower electronic states, and its standard one lowered none of 180 such states. In 139 defects, VASP's r²SCAN levels on the same structures differed by 0.02 eV on average (0.8% of the first layer's HSE06 gap). In 73 cases drawn at random, a wider search from another seed found a passivated form over 0.1 eV lower in r²SCAN for 21, by up to 3.44 eV (74% of its binding energy). In 69 cases, VASP's r²SCAN binding energy on the same structures differed by 0.03 eV on average (0.5%).", "notes": ["The lone interstitial: In HSE06's charge +1 it brings the new bonds Si87–H283 and C102–H283. In HSE06's charge −1 it brings the new bonds Si76–H283, Si81–H283, Si87–H283 and Si116–H283.", "Bare: In charge −2 the atoms ended in different forms in HSE06 and r²SCAN, so part of their difference is one of structure."], "conventions": "Edges, levels and orbitals count from each functional's own valence edge of 4H-SiC, where that layer comes nearest to the bare defect, though a lone interstitial inside that layer counts from the edge at its own place. A built-in field makes that edge vary with depth, which moves any energy that changes the charge. A binding energy is what it takes to remove the passivant, and a reaction energy is negative where passivation gives energy off. An energy at an edge or at mid-gap has the Fermi level there in 4H-SiC, and each defect in its lowest held charge. Atoms keep their numbers in the clean stack, added ones follow those, and z runs across the layers. Each near atom is at its periodic image nearest the defect, so a bond may cross the cell's edge. An IAO charge is an atom's charge in our DFT code's intrinsic atomic orbitals.", "band_edges_eV": {"HSE06": {"4H-SiC": {"valence": 0.0, "conduction": 3.13}, "amorphous SiO₂": {"valence": -2.12, "conduction": 5.35}}, "HISS": {"4H-SiC": {"valence": 0.0, "conduction": 3.67}, "amorphous SiO₂": {"valence": -2.5, "conduction": 6.04}}, "TASK": {"4H-SiC": {"valence": 0.0, "conduction": 2.96}, "amorphous SiO₂": {"valence": -1.96, "conduction": 6.54}}, "r²SCAN": {"4H-SiC": {"valence": 0.0, "conduction": 2.6}, "amorphous SiO₂": {"valence": -1.71, "conduction": 4.65}}, "G₀W₀ from HSE06, in the bulk crystal, on HSE06's scale, with no like correction to the defect's levels": {"known_error": "G₀W₀'s edges aren't shown to be better than the hybrids'. It has no vertex terms or vibrations, its gap of Si is 1.41 eV, or 26% over the 1.12 measured at room temperature, and a start from r²SCAN made seven crystals' gaps 6 to 15% narrower.", "4H-SiC": {"valence": -0.68, "conduction": 3.01}}}, "binding_energy_eV": {"against 2 free H atoms": {"with both in charge +2": {"HSE06": 4.86, "HISS": 5.02, "r²SCAN": 5.02}, "with both in charge +1": {"HSE06": 4.87, "HISS": 5.03, "r²SCAN": 5.03}, "with both in charge 0": {"HSE06": 4.92, "HISS": 5.11, "r²SCAN": 5.11}, "with both in charge −1": {"HSE06": 4.57, "HISS": 4.74, "r²SCAN": 4.72}, "with both in charge −2": {"HSE06": 4.29, "HISS": 4.36, "r²SCAN": 4.39}, "at the valence edge": {"HSE06": 4.86, "HISS": 5.02, "r²SCAN": 5.02}, "at mid-gap": {"HSE06": 4.9, "HISS": 5.03, "r²SCAN": 5.1}, "at the conduction edge": {"HSE06": 4.29, "HISS": 4.36, "r²SCAN": 4.39}}, "against 2 separate atoms of interstitial H, as found at one place 7.0 Å into the 4H-SiC": {"at the valence edge, where HSE06 gives that the charge +1": {"HSE06": 1.51, "r²SCAN": 2.33}, "at mid-gap, where HSE06 gives that the charge +1": {"HSE06": 4.68, "r²SCAN": 5.01}, "at the conduction edge, where HSE06 gives that the charge −1": {"HSE06": 1.85, "r²SCAN": 2.07}}}, "reaction_energy_at_mid-gap_eV": {"exchanging atoms with H₂ molecules": {"HSE06": -0.37, "HISS": -0.51, "r²SCAN": -0.43}}, "effect on the gap of 4H-SiC": {"bare, it has a deep level in the gap; with the passivant, it has a deep level in the gap": ["HSE06", "HISS", "TASK", "r²SCAN"]}, "lowest_held_charges_as_the_Fermi_level_rises_through_that_gap": {"bare": {"HSE06": ["+2", "+1", "0", "−1", "−2"], "HISS": ["+2", "+1", "0", "−1", "−2"], "TASK": ["+2", "+1", "0", "−1", "−2"], "r²SCAN": ["+2", "+1", "0", "−1", "−2"]}, "passivated": {"HSE06": ["+2", "+1", "0", "−2"], "HISS": ["+2", "+1", "0", "−1", "−2"], "TASK": ["+2", "+1", "0", "−2"], "r²SCAN": ["+2", "+1", "0", "−1", "−2"]}}, "charge_transition_levels_eV": {"bare": {"+2/+1": {"HSE06": 1.39, "HISS": 1.73, "TASK": 1.14, "r²SCAN": 0.97}, "+1/0": {"HSE06": 1.59, "HISS": 1.96, "TASK": 1.41, "r²SCAN": 1.32}, "0/−1": {"HSE06": 2.58, "HISS": 3.03, "TASK": 2.24, "r²SCAN": 2.09}, "−1/−2": {"HSE06": 2.63, "HISS": 3.03, "TASK": 2.26, "r²SCAN": 2.21}}, "passivated": {"+2/+1": {"HSE06": 1.39, "HISS": 1.72, "TASK": 1.15, "r²SCAN": 0.96}, "+1/0": {"HSE06": 1.53, "HISS": 1.87, "TASK": 1.28, "r²SCAN": 1.24}, "0/−1, which are never the lowest together in HSE06": {"HSE06": 2.94, "HISS": 3.4, "TASK": 2.81, "r²SCAN": 2.48}, "0/−2": {"HSE06": 2.92, "HISS": 3.41, "TASK": 2.71, "r²SCAN": 2.51}, "−1/−2, which are never the lowest together in HSE06": {"HSE06": 2.91, "HISS": 3.41, "TASK": 2.61, "r²SCAN": 2.53}}}, "agreement_of_the_functionals": {"spread_of_the_binding_energy_at_mid-gap": "0.20 eV, or 4% of HSE06's binding energy", "all_give_the_reaction_with_the_elements_one_sign": true}, "bare_at_mid-gap_in_HSE06": [{"charge": "+1", "net_spin_moment_mu_B": 1, "atoms": [{"atom": "Si142", "bonds_angstrom": {"C129": 1.861, "C126": 1.862, "C157": 1.908}, "bond_angles_degrees": [110.1, 111.0, 115.4], "iao_charge": 0.9, "iao_charge_in_the_clean_stack": 1.06}, {"atom": "Si147", "bonds_angstrom": {"C131": 1.862, "C162": 1.881, "C132": 1.888}, "bond_angles_degrees": [108.5, 112.2, 115.0], "iao_charge": 0.86, "iao_charge_in_the_clean_stack": 1.05}, {"atom": "Si139", "bonds_angstrom": {"C122": 1.874, "C127": 1.899, "C154": 1.916}, "bond_angles_degrees": [107.0, 113.2, 115.1], "iao_charge": 0.79, "iao_charge_in_the_clean_stack": 1.04}, {"atom": "Si110", "bonds_angstrom": {"C97": 1.857, "C102": 1.874, "C94": 1.878}, "bond_angles_degrees": [110.1, 112.0, 112.1], "iao_charge": 0.72, "iao_charge_in_the_clean_stack": 1.05}], "distances_across_the_defect_angstrom": {"Si147–Si139": 3.13, "Si142–Si139": 3.17, "Si142–Si110": 3.17, "Si142–Si147": 3.2, "Si147–Si110": 3.32, "Si139–Si110": 3.37}, "largest_move_of_a_host_atom_angstrom": {"within 5 Å": 0.14, "beyond": 0.08}, "hirshfeld_spins": {"Si110": 0.32, "Si139": 0.14, "Si147": 0.08}, "hyperfine_couplings_MHz": [{"atom": "Si110", "isotope": "Si-29", "isotropic": -311.8, "principal_values": [-407.0, -264.6, -263.7]}, {"atom": "Si139", "isotope": "Si-29", "isotropic": -118.6, "principal_values": [-153.4, -102.2, -100.2]}, {"atom": "Si147", "isotope": "Si-29", "isotropic": -37.1, "principal_values": [-51.3, -30.5, -29.4]}, {"atom": "C97", "isotope": "C-13", "isotropic": 16.4, "principal_values": [11.4, 11.4, 26.4]}], "localised_orbitals": [{"eV": 1.01, "spin": "up", "filling": 1.0, "share_on_the_near_atoms": 0.76, "largest_shares": {"Si110": 0.26, "Si139": 0.12, "Si147": 0.08, "C97": 0.05}}, {"eV": 2.23, "spin": "down", "filling": 0.0, "share_on_the_near_atoms": 0.71, "largest_shares": {"Si110": 0.16, "Si147": 0.12, "Si139": 0.11, "Si142": 0.1}}, {"eV": 2.28, "spin": "up", "filling": 0.0, "share_on_the_near_atoms": 0.7, "largest_shares": {"Si142": 0.18, "Si147": 0.17, "Si139": 0.08, "C131": 0.04}}, {"eV": 2.38, "spin": "up", "filling": 0.0, "share_on_the_near_atoms": 0.72, "largest_shares": {"Si139": 0.16, "Si142": 0.15, "Si147": 0.12, "Si110": 0.05}}], "included_correction_for_periodic_images_eV": 0.09}], "passivated_in_HSE06": [{"charge": "+2", "net_spin_moment_mu_B": 0, "atoms": [{"atom": "H283", "bonds_angstrom": {"Si139": 1.677, "Si147": 1.759}, "bond_angles_degrees": [153.3], "iao_charge": -0.19}, {"atom": "H284", "bonds_angstrom": {"Si110": 1.595}, "iao_charge": -0.2}, {"atom": "Si142", "bonds_angstrom": {"C126": 1.822, "C129": 1.823, "C157": 1.881}, "bond_angles_degrees": [114.0, 116.0, 119.1], "iao_charge": 1.08, "iao_charge_in_the_clean_stack": 1.06}, {"atom": "Si147", "bonds_angstrom": {"H283": 1.759, "C131": 1.826, "C162": 1.854, "C132": 1.869}, "bond_angles_degrees": [89.3, 96.0, 111.4, 115.0, 119.7, 123.1], "iao_charge": 1.05, "iao_charge_in_the_clean_stack": 1.05}, {"atom": "Si139", "bonds_angstrom": {"H283": 1.677, "C122": 1.837, "C127": 1.882, "C154": 1.89}, "bond_angles_degrees": [91.5, 96.3, 109.9, 115.4, 119.4, 122.6], "iao_charge": 1.01, "iao_charge_in_the_clean_stack": 1.04}, {"atom": "Si110", "bonds_angstrom": {"H284": 1.595, "C97": 1.829, "C102": 1.854, "C94": 1.856}, "bond_angles_degrees": [91.4, 110.8, 110.9, 112.2, 115.0, 115.1], "iao_charge": 1.0, "iao_charge_in_the_clean_stack": 1.05}], "distances_across_the_defect_angstrom": {"Si142–Si110": 3.33, "Si147–Si139": 3.34, "Si142–Si139": 3.49, "Si142–Si147": 3.54, "Si147–Si110": 3.56, "Si139–Si110": 3.58}, "new_bonds_angstrom": {"Si110–H284": 1.59, "Si139–H283": 1.68, "Si147–H283": 1.76}, "largest_move_of_a_host_atom_angstrom": {"within 5 Å": 0.27, "beyond": 0.12}, "localised_orbitals": [{"eV": 1.71, "spin": "both", "filling": 0.0, "share_on_the_near_atoms": 0.71, "largest_shares": {"Si142": 0.1, "H283": 0.1, "Si147": 0.1, "Si139": 0.09}}, {"eV": 1.79, "spin": "both", "filling": 0.0, "share_on_the_near_atoms": 0.71, "largest_shares": {"Si142": 0.12, "H284": 0.09, "H283": 0.09, "Si147": 0.08}}], "included_correction_for_periodic_images_eV": 0.32}, {"charge": "+1", "net_spin_moment_mu_B": 1, "atoms": [{"atom": "H283", "bonds_angstrom": {"Si147": 1.569, "Si139": 1.818}, "bond_angles_degrees": [155.3], "iao_charge": -0.17}, {"atom": "H284", "bonds_angstrom": {"Si110": 1.511}, "iao_charge": -0.17}, {"atom": "Si142", "bonds_angstrom": {"C129": 1.841, "C126": 1.879, "C157": 1.901}, "bond_angles_degrees": [110.3, 110.8, 121.6], "iao_charge": 0.91, "iao_charge_in_the_clean_stack": 1.06}, {"atom": "Si147", "bonds_angstrom": {"H283": 1.569, "C131": 1.844, "C132": 1.882, "C162": 1.883}, "bond_angles_degrees": [91.2, 99.2, 110.8, 113.3, 119.4, 121.5], "iao_charge": 0.95, "iao_charge_in_the_clean_stack": 1.05}, {"atom": "Si139", "bonds_angstrom": {"H283": 1.818, "C127": 1.877, "C122": 1.882, "C154": 1.901}, "bond_angles_degrees": [92.0, 92.6, 107.6, 115.1, 117.4, 130.0], "iao_charge": 0.94, "iao_charge_in_the_clean_stack": 1.04}, {"atom": "Si110", "bonds_angstrom": {"H284": 1.511, "C97": 1.846, "C102": 1.861, "C94": 1.865}, "bond_angles_degrees": [95.2, 109.7, 111.1, 111.6, 113.5, 114.5], "iao_charge": 0.93, "iao_charge_in_the_clean_stack": 1.05}], "distances_across_the_defect_angstrom": {"Si142–Si139": 3.22, "Si147–Si139": 3.31, "Si142–Si110": 3.36, "Si142–Si147": 3.48, "Si139–Si110": 3.5, "Si147–Si110": 3.53}, "new_bonds_angstrom": {"Si110–H284": 1.51, "Si139–H283": 1.82, "Si147–H283": 1.57}, "largest_move_of_a_host_atom_angstrom": {"within 5 Å": 0.25, "beyond": 0.08}, "hirshfeld_spins": {"Si142": 0.22, "Si139": 0.15, "Si147": 0.08, "Si110": 0.05}, "hyperfine_couplings_MHz": [{"atom": "Si142", "isotope": "Si-29", "isotropic": -168.2, "principal_values": [-232.9, -137.3, -134.5]}, {"atom": "Si139", "isotope": "Si-29", "isotropic": -107.3, "principal_values": [-144.0, -90.0, -87.7]}, {"atom": "Si147", "isotope": "Si-29", "isotropic": -80.0, "principal_values": [-107.2, -66.9, -66.1]}, {"atom": "Si110", "isotope": "Si-29", "isotropic": -49.7, "principal_values": [-66.7, -41.4, -41.0]}], "localised_orbitals": [{"eV": 0.9, "spin": "up", "filling": 1.0, "share_on_the_near_atoms": 0.71, "largest_shares": {"Si142": 0.16, "Si139": 0.1, "H283": 0.1, "H284": 0.09}}, {"eV": 2.13, "spin": "down", "filling": 0.0, "share_on_the_near_atoms": 0.69, "largest_shares": {"Si142": 0.13, "Si139": 0.13, "H283": 0.1, "H284": 0.07}}, {"eV": 2.23, "spin": "up", "filling": 0.0, "share_on_the_near_atoms": 0.71, "largest_shares": {"Si139": 0.13, "Si142": 0.13, "H283": 0.1, "H284": 0.07}}, {"eV": 2.58, "spin": "down", "filling": 0.0, "share_on_the_near_atoms": 0.67, "largest_shares": {"Si142": 0.13, "H283": 0.1, "Si139": 0.1, "H284": 0.07}}], "included_correction_for_periodic_images_eV": 0.08}, {"charge": "0", "net_spin_moment_mu_B": 0, "atoms": [{"atom": "H283", "bonds_angstrom": {"Si110": 1.459}, "iao_charge": -0.15}, {"atom": "H284", "bonds_angstrom": {"Si147": 1.463}, "iao_charge": -0.16}, {"atom": "Si142", "bonds_angstrom": {"C129": 1.868, "C157": 1.93, "C126": 1.988}, "bond_angles_degrees": [102.4, 104.3, 121.7], "iao_charge": 0.77, "iao_charge_in_the_clean_stack": 1.06}, {"atom": "Si147", "bonds_angstrom": {"H284": 1.463, "C131": 1.857, "C132": 1.874, "C162": 1.9}, "bond_angles_degrees": [93.2, 100.3, 111.7, 114.1, 115.8, 119.5], "iao_charge": 0.9, "iao_charge_in_the_clean_stack": 1.05}, {"atom": "Si139", "bonds_angstrom": {"C127": 1.886, "C154": 1.944, "C122": 2.001}, "bond_angles_degrees": [101.8, 106.6, 117.9], "iao_charge": 0.77, "iao_charge_in_the_clean_stack": 1.04}, {"atom": "Si110", "bonds_angstrom": {"H283": 1.459, "C97": 1.854, "C102": 1.862, "C94": 1.864}, "bond_angles_degrees": [99.5, 106.7, 108.4, 112.7, 113.3, 114.9], "iao_charge": 0.91, "iao_charge_in_the_clean_stack": 1.05}], "distances_across_the_defect_angstrom": {"Si142–Si139": 2.74, "Si147–Si139": 3.32, "Si142–Si110": 3.34, "Si139–Si110": 3.42, "Si142–Si147": 3.42, "Si147–Si110": 3.57}, "new_bonds_angstrom": {"Si110–H283": 1.46, "Si147–H284": 1.46}, "largest_move_of_a_host_atom_angstrom": {"within 5 Å": 0.29, "beyond": 0.09}, "localised_orbitals": [{"eV": 0.83, "spin": "both", "filling": 1.0, "share_on_the_near_atoms": 0.78, "largest_shares": {"Si142": 0.16, "Si139": 0.15, "H284": 0.08, "C127": 0.06}}, {"eV": 3.33, "spin": "both", "filling": 0.0, "share_on_the_near_atoms": 0.65, "largest_shares": {"Si142": 0.12, "Si139": 0.11, "H284": 0.09, "H283": 0.06}}], "included_correction_for_periodic_images_eV": 0.0, "near_atoms_angstrom": {"H283": [0.3, 0.18, -0.68], "H284": [-0.39, -0.34, 0.63], "Si139": [-0.98, 1.48, 0.82], "Si147": [-0.47, -1.79, 0.8], "Si142": [1.69, 0.86, 0.74], "Si110": [0.13, 0.16, -2.13], "C122": [-2.73, 0.9, 0.03], "C132": [0.91, -2.79, 0.02], "C126": [2.95, -0.49, 0.02], "C131": [-2.11, -2.13, -0.01], "C102": [-0.34, -1.58, -2.59], "C94": [-1.17, 1.42, -2.59], "C162": [-0.37, -1.68, 2.69], "C127": [-0.73, 3.17, 0.0], "C129": [2.22, 2.42, -0.15], "C97": [1.83, 0.67, -2.65], "C157": [1.84, 0.69, 2.66], "C154": [-1.2, 1.44, 2.75], "Si136": [-3.31, -0.81, 0.6], "Si167": [-1.64, -0.36, 3.19], "Si111": [3.05, -0.54, -1.9]}}, {"charge": "−1", "net_spin_moment_mu_B": 1, "atoms": [{"atom": "H283", "bonds_angstrom": {"Si147": 1.535, "Si142": 1.67}, "bond_angles_degrees": [170.8], "iao_charge": -0.16}, {"atom": "H284", "bonds_angstrom": {"Si110": 1.481}, "iao_charge": -0.12}, {"atom": "Si142", "bonds_angstrom": {"H283": 1.67, "C129": 1.905, "C157": 1.936, "C126": 1.981}, "bond_angles_degrees": [85.9, 95.2, 102.5, 107.5, 117.6, 140.8], "iao_charge": 0.75, "iao_charge_in_the_clean_stack": 1.06}, {"atom": "Si147", "bonds_angstrom": {"H283": 1.535, "C131": 1.89, "C132": 1.896, "C162": 1.91}, "bond_angles_degrees": [90.1, 94.2, 108.8, 114.3, 114.9, 132.6], "iao_charge": 0.83, "iao_charge_in_the_clean_stack": 1.05}, {"atom": "Si139", "bonds_angstrom": {"C127": 1.929, "C154": 1.987, "C122": 1.999}, "bond_angles_degrees": [100.8, 108.1, 113.8], "iao_charge": 0.49, "iao_charge_in_the_clean_stack": 1.04}, {"atom": "Si110", "bonds_angstrom": {"H284": 1.481, "C94": 1.869, "C102": 1.869, "C97": 1.873}, "bond_angles_degrees": [99.1, 106.9, 111.5, 111.8, 112.9, 114.0], "iao_charge": 0.87, "iao_charge_in_the_clean_stack": 1.05}], "distances_across_the_defect_angstrom": {"Si142–Si139": 2.85, "Si147–Si139": 3.19, "Si142–Si147": 3.2, "Si142–Si110": 3.32, "Si139–Si110": 3.33, "Si147–Si110": 3.41}, "new_bonds_angstrom": {"Si110–H284": 1.48, "Si142–H283": 1.67, "Si147–H283": 1.54}, "largest_move_of_a_host_atom_angstrom": {"within 5 Å": 0.2, "beyond": 0.11}, "hirshfeld_spins": {"Si147": 0.17, "Si142": 0.16, "Si139": 0.12, "C122": 0.04}, "hyperfine_couplings_MHz": [{"atom": "Si142", "isotope": "Si-29", "isotropic": -370.6, "principal_values": [-424.9, -344.7, -342.3]}, {"atom": "Si147", "isotope": "Si-29", "isotropic": -177.9, "principal_values": [-223.8, -156.2, -153.7]}, {"atom": "Si139", "isotope": "Si-29", "isotropic": -131.0, "principal_values": [-161.2, -119.3, -112.7]}, {"atom": "H283", "isotope": "H-1", "isotropic": -30.4, "principal_values": [-47.9, -43.0, -0.3]}], "localised_orbitals": [{"eV": 1.7, "spin": "up", "filling": 1.0, "share_on_the_near_atoms": 0.74, "largest_shares": {"Si139": 0.22, "Si142": 0.1, "H283": 0.08, "H284": 0.08}}, {"eV": 1.87, "spin": "down", "filling": 1.0, "share_on_the_near_atoms": 0.74, "largest_shares": {"Si139": 0.23, "Si142": 0.1, "H283": 0.07, "H284": 0.07}}, {"eV": 2.45, "spin": "up", "filling": 1.0, "share_on_the_near_atoms": 0.75, "largest_shares": {"Si147": 0.12, "Si142": 0.12, "H283": 0.1, "Si139": 0.09}}, {"eV": 3.62, "spin": "down", "filling": 0.0, "share_on_the_near_atoms": 0.62, "largest_shares": {"Si147": 0.1, "Si142": 0.1, "Si139": 0.08, "H283": 0.07}}], "included_correction_for_periodic_images_eV": 0.08}, {"charge": "−2", "net_spin_moment_mu_B": 0, "atoms": [{"atom": "H283", "bonds_angstrom": {"Si142": 1.573, "Si147": 1.578}, "bond_angles_degrees": [161.8], "iao_charge": -0.2}, {"atom": "H284", "bonds_angstrom": {"Si147": 1.571, "Si139": 1.58}, "bond_angles_degrees": [165.2], "iao_charge": -0.19}, {"atom": "Si142", "bonds_angstrom": {"H283": 1.573, "C129": 1.921, "C157": 1.991, "C126": 2.012}, "bond_angles_degrees": [82.0, 88.1, 100.3, 104.0, 114.2, 155.8], "iao_charge": 0.71, "iao_charge_in_the_clean_stack": 1.06}, {"atom": "Si147", "bonds_angstrom": {"H284": 1.571, "H283": 1.578, "C132": 1.906, "C131": 1.907, "C162": 1.95}, "iao_charge": 0.89, "iao_charge_in_the_clean_stack": 1.05}, {"atom": "Si139", "bonds_angstrom": {"H284": 1.58, "C127": 1.919, "C154": 2.013, "C122": 2.016}, "bond_angles_degrees": [81.3, 90.9, 100.7, 105.8, 112.5, 154.7], "iao_charge": 0.69, "iao_charge_in_the_clean_stack": 1.04}, {"atom": "Si110", "bonds_angstrom": {"C102": 1.937, "C97": 1.939, "C94": 1.944}, "bond_angles_degrees": [104.7, 105.9, 106.3], "iao_charge": 0.37, "iao_charge_in_the_clean_stack": 1.05}], "distances_across_the_defect_angstrom": {"Si142–Si139": 2.72, "Si142–Si110": 2.99, "Si139–Si110": 3.07, "Si142–Si147": 3.11, "Si147–Si139": 3.13, "Si147–Si110": 3.14}, "new_bonds_angstrom": {"Si139–H284": 1.58, "Si142–H283": 1.57, "Si147–H283": 1.58, "Si147–H284": 1.57}, "largest_move_of_a_host_atom_angstrom": {"within 5 Å": 0.2, "beyond": 0.09}, "localised_orbitals": [{"eV": 0.72, "spin": "both", "filling": 1.0, "share_on_the_near_atoms": 0.56, "largest_shares": {"C126": 0.08, "H284": 0.07, "H283": 0.07, "C122": 0.06}}, {"eV": 1.38, "spin": "both", "filling": 1.0, "share_on_the_near_atoms": 0.7, "largest_shares": {"Si110": 0.18, "Si142": 0.08, "Si139": 0.07, "H283": 0.07}}, {"eV": 2.49, "spin": "both", "filling": 1.0, "share_on_the_near_atoms": 0.69, "largest_shares": {"Si110": 0.17, "Si139": 0.11, "Si142": 0.1, "H284": 0.05}}], "included_correction_for_periodic_images_eV": 0.31}], "hydrogen's_vibrations_in_r²SCAN": {"charge": "0", "stretches_with_only_that_bond's_atoms_moving_per_cm": [{"bond": "Si147–H284", "length_angstrom": 1.469, "with_H": {"harmonic": 2178, "anharmonic_fundamental": 2104}, "with_D": {"harmonic": 1567, "anharmonic_fundamental": 1527}}], "harmonic_modes_of_its_H_with_all_other_atoms_held_per_cm": [545, 700, 758, 929, 2164, 2265], "their_zero_point_energy_eV": {"H": 0.456, "D": 0.323}}, "higher_forms_with_the_passivant": {"charge +2": {"r²SCAN": [{"eV_higher": 0.06, "net_spin_moment_mu_B": 0, "new_bonds_angstrom": {"Si110–H284": 1.62, "Si139–H283": 1.64, "Si142–H283": 1.79}}, {"eV_higher": 0.22, "net_spin_moment_mu_B": 0, "new_bonds_angstrom": {"Si110–H283": 1.59, "Si142–H284": 1.76, "Si147–H284": 1.67}}, {"eV_higher": 1.31, "net_spin_moment_mu_B": 0, "new_bonds_angstrom": {"Si110–Si147": 2.37, "Si139–H284": 1.64, "Si142–H284": 1.8, "C162–H283": 1.1}, "broken_bonds_angstrom": {"Si147–C162": 3.13}}]}, "charge +1": {"HSE06": [{"eV_higher": 0.05, "net_spin_moment_mu_B": 1, "new_bonds_angstrom": {"Si110–H284": 1.5, "Si139–H283": 1.52}}], "r²SCAN": [{"eV_higher": 0.04, "net_spin_moment_mu_B": 1, "new_bonds_angstrom": {"Si110–H284": 1.5, "Si139–H283": 1.69, "Si142–H283": 1.64}}]}, "charge 0": {"HSE06": [{"eV_higher": 0.08, "net_spin_moment_mu_B": 0, "new_bonds_angstrom": {"Si110–H284": 1.46, "Si142–H283": 1.47}}], "r²SCAN": [{"eV_higher": 0.05, "net_spin_moment_mu_B": 0, "new_bonds_angstrom": {"Si110–H284": 1.45, "Si139–H283": 1.46}}]}, "charge −1": {"r²SCAN": [{"eV_higher": 0.06, "net_spin_moment_mu_B": 1, "new_bonds_angstrom": {"Si110–H284": 1.49, "Si139–H283": 1.64, "Si142–H283": 1.54}}]}, "charge −2": {"r²SCAN": [{"eV_higher": 0.06, "net_spin_moment_mu_B": 0, "new_bonds_angstrom": {"Si139–H283": 1.56, "Si142–H283": 1.57, "Si142–H284": 1.57, "Si147–H284": 1.57}}]}}, "charges_tried_and_not_held_with_the_passivant": {"r²SCAN": {"+4": "a hole lay in the stack's own filled states, wholly or in part", "+3": "a hole lay in the stack's own filled states, wholly or in part"}}, "run_times": ["r²SCAN relaxation in our DFT code, 91 runs (281 to 283 atoms): 48 to 613 s each on 16 vCPUs (AMD EPYC, Intel Xeon).", "search of the defect's forms with the learned potential PET-MAD, 6 runs (281 to 283 atoms): 424 to 900 s each on 16 vCPUs (AMD EPYC).", "r²SCAN single point with a search for lower states in our DFT code, 9 runs (281 to 283 atoms): 86 to 187 s each on 16 vCPUs (AMD EPYC).", "r²SCAN rough single points on the proposed forms in our DFT code, 14 runs (281 to 283 atoms): 55 to 151 s each on 16 vCPUs (AMD EPYC, Intel Xeon).", "relaxations with a learned potential, and not DFT, 26 runs (281 to 283 atoms): 6 to 21 s each on one shared H100.", "HSE06 relaxation in our DFT code, 14 runs (281 to 283 atoms): 178 to 593 s each on 16 vCPUs (AMD EPYC).", "HSE06 single point with a search for lower states in our DFT code, 4 runs (282 to 283 atoms): 28 to 41 s each on one H200.", "HSE06 single point with a search for lower states in our DFT code, 5 runs (281 atoms): 401 to 580 s each on 32 vCPUs (AMD EPYC).", "HISS single point with a search for lower states in our DFT code, 5 runs (281 to 282 atoms): 45 to 58 s each on one H200.", "HISS single point with a search for lower states in our DFT code, 6 runs (281 to 283 atoms): 45 to 53 s each on one H100.", "TASK single point with a search for lower states in our DFT code, 6 runs (281 to 282 atoms): 84 to 196 s each on 16 vCPUs (AMD EPYC).", "r²SCAN relaxation in our DFT code, 38 runs (283 atoms): 10 to 28 s each on one H100.", "r²SCAN single point with a search for lower states in our DFT code, 5 runs (283 atoms): 11 to 20 s each on one H100.", "HSE06 relaxation in our DFT code, 11 runs (283 atoms): 13 to 32 s each on one H100.", "HSE06 single point with a search for lower states in our DFT code, 5 runs (283 atoms): 30 to 39 s each on one H100.", "TASK single point with a search for lower states in our DFT code, 5 runs (283 atoms): 11 to 16 s each on one H100.", "r²SCAN displacements of hydrogen in our DFT code (283 atoms): 755 s on 16 vCPUs (AMD EPYC 9755)."]}